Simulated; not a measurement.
{"formula": "Sc2Ir5Ge", "space_group": "Pbam", "property": "electric field gradients and quadrupole couplings", "method": {"name": "r²SCAN", "program": "dft", "known_error": "These runs use's own PAW data, which differ from the ground state's."}, "notes": ["The gradients are for atoms at rest. Vzz is the tensor's principal value of largest size. A coupling is the size of eQVzz/h, for the isotope's tabulated quadrupole moment Q (Stone, IAEA, INDC(NDS)-0833, 2021). A site's number counts its element's sites in the structure's order.", "Spin–orbit coupling is left out, which can move the gradients at and beside Ir. In our tests it moved some heavy elements' by next to nothing, and Bi's in Bi₂Se₃ by over half."], "caution": "Some of these results are doubtful; see the notes after them.", "structure": {"cell": {"a": 5.474, "b": 10.911, "c": 4.029}, "sites": [["Sc", "4g", 0.1933, 0.1384, 0], ["Ir", "2b", 0, 0, 0.5], ["Ir", "4g", 0.1941, 0.3897, 0], ["Ir", "4h", 0.0559, 0.7545, 0.5], ["Ge", "2d", 0, 0.5, 0.5]], "relaxed_in": "r²SCAN", "starting_structure": "a guess, made by putting other elements into another crystal's structure, and relaxing or resizing it with learned potentials"}, "values": {"sites": {"Sc": {"Vzz_1e21_V_per_m2": -1.0, "asymmetry": 0.19, "isotope": "45Sc", "quadrupole_coupling_size_MHz": 5.33, "highest_NQR_line_MHz": 1.14}, "Ir1": {"Vzz_1e21_V_per_m2": 14.6, "asymmetry": 0.08, "Vzz_axis": "at 65° to its shortest bond (to Ir)", "isotope": "191Ir", "quadrupole_coupling_size_MHz": 287, "highest_NQR_line_MHz": 144}, "Ir2": {"Vzz_1e21_V_per_m2": 13.0, "asymmetry": 0.4, "Vzz_axis": "at 51° to its shortest bond (to Ge)", "isotope": "191Ir", "quadrupole_coupling_size_MHz": 257, "highest_NQR_line_MHz": 132}, "Ir3": {"Vzz_1e21_V_per_m2": 11.3, "asymmetry": 0.92, "Vzz_axis": "at 21° to its shortest bond (to Ir)", "isotope": "191Ir", "quadrupole_coupling_size_MHz": 224, "highest_NQR_line_MHz": 127}, "Ge": {"Vzz_1e21_V_per_m2": -7.53, "asymmetry": 0.44, "isotope": "73Ge", "quadrupole_coupling_size_MHz": 35.7, "highest_NQR_line_MHz": 5.85}}}, "ground_state": {"method": "r²SCAN", "program": "dft", "energy_above_hull_meV_per_atom": 0, "magnetic_order": "none"}, "notes_on_the_results": {"notes": ["By Löwdin's projections in the DFT code, Ir1's d orbitals hold 8.02 electrons, and dxy + dx²−y² − (dxz + dyz)/2 − dz² is −0.09, with z along the axis of Vzz; Ir2's d orbitals hold 8.05 electrons, and dxy + dx²−y² − (dxz + dyz)/2 − dz² is +0.02, with z along the axis of Vzz; Ir3's d orbitals hold 8.00 electrons, and dxy + dx²−y² − (dxz + dyz)/2 − dz² is +0.03, with z along the axis of Vzz. These counts move charge from anions to cations, so they compare only between sites with like neighbours, and to about 0.03 electron. A positive imbalance makes Vzz more positive, but uneven p orbitals, which aren't counted, often outweigh it.", "The gradient at Ir1, Ir2 and Ir3 is less sure than the known error says.", "At Sc and Ge, a coarser mesh of k-points may change the gradient by up to a quarter, or by 0.04 × 10²¹ V/m² where it is small.", "Where the asymmetry is near 1, Vzz's sign and axis say little."]}, "run_times": {"this_property": ["r²SCAN single point with electric field gradients (16 atoms, 792 k-points): 2.2 min on 4 vCPUs (Intel Xeon).", "r²SCAN single point with electric field gradients on a coarser k-mesh as a check (16 atoms, 378 k-points): 1.9 min on 4 vCPUs (Intel Xeon).", "r²SCAN single point (16 atoms, 378 k-points): 13 s on 16 vCPUs (AMD EPYC).", "Together these used 20 vCPU-minutes."]}}